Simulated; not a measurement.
{"formula": "TiVMn2As4", "space_group": "P2/m", "property": "band gap", "method": {"name": "HSE06, without phonons or spin–orbit coupling", "program": "dft", "known_error": "In our tests HSE06 closed several narrow gaps, of up to 0.3 eV, and an optical one of 0.75 eV. A zero can also be false where the real crystal has a lower symmetry."}, "notes": ["The run keeps the crystal's symmetry, so it could miss a gap that needs orbitals or charges to order.", "The remaining notes are on the crystal's structure and ground state.", "r²SCAN can give a metal moments that are too large, or that the real one lacks, and can choose the wrong order."], "structure": {"cell": {"a": 5.919, "b": 3.605, "c": 6.491, "beta": 90.32}, "sites": [["Ti", "1a", 0, 0, 0], ["V", "1h", 0.5, 0.5, 0.5], ["Mn", "1d", 0.5, 0, 0], ["Mn", "1f", 0, 0.5, 0.5], ["As", "2m", 0.2514, 0, 0.6687], ["As", "2n", 0.2543, 0.5, 0.1724]], "relaxed_in": "r²SCAN", "starting_structure": "a calculated one from the Materials Project"}, "values": {"band_gap_eV": 0.0}, "ground_state": {"method": "r²SCAN", "program": "dft", "energy_above_hull_meV_per_atom": 25, "band_gap_eV": 0.0, "magnetic_order": "ferromagnetic"}, "notes_on_the_results": {"notes": ["Neither spin has a gap at the Fermi level in HSE06."]}, "run_times": {"this_property": ["HSE06 single point with band energies (8 atoms, 108 k-points, bands at 14 k-points, spin-polarised): 75 s on 16 vCPUs (AMD EPYC).", "HSE06 single point (8 atoms, 108 k-points, spin-polarised): 55 s on 16 vCPUs (AMD EPYC).", "Together these used 35 vCPU-minutes."]}}